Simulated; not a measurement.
{"formula": "Cs2HfF6", "space_group": "P-3m1", "property": "point defect", "of": {"defect": "Sc on Hf's site"}, "method": {"name": "HSE06 supercell at one k-point, with the atoms held where r²SCAN left them after a search in PBEsol, and corrected for its size", "program": "VASP 6.6.1, with our DFT code for the band gap and the permittivities, and pydefect 0.10.1 for the correction", "known_error": "Only two deep acceptors' levels were checked, which were 0.06 and 0.13 eV deeper than measured; it binds localised holes less deeply than our study in r²SCAN, by up to 2 eV in the widest gaps."}, "notes": ["Charges from +1 to −1 were calculated, in a supercell of 54 atoms whose images lie 10.0 Å apart. There, at one mean-value k-point, away from Γ, VASP relaxed ten defect structures with PBEsol, and then, with r²SCAN, the best at each charge that the defect held. A relaxation stops, often at its first step in the second functional, once it is predicted to gain under 4 meV more in the first or 8 meV in the second, and that gain is counted. One that runs out of steps may have up to 50 meV left. The size correction (after Kumagai and Oba) uses a static permittivity of 7.2 to 7.5 by axis.", "Where Sc has a partly filled d or f shell, its levels are less sure, since its structures and spins come from semilocal functionals, and a hybrid too can misplace such a shell.", "Only the nearest neighbours are listed, so longer bonds may be left out.", "The remaining notes are on the crystal's structure and ground state.", "The gap of a halide in r²SCAN is typically 25 to 35% too narrow, by our tests."], "caution": "Some of these results are doubtful; see the notes after them.", "structure": {"cell": {"a": 6.382, "c": 4.982}, "sites": [["Cs", "2d", "1/3", "2/3", 0.3033], ["Hf", "1a", 0, 0, 0], ["F", "6i", 0.1514, 0.8486, 0.7778]], "relaxed_in": "r²SCAN", "starting_structure": "a measured one from the Crystallography Open Database"}, "values": {"host_band_gap_eV": 9.58, "stable_charges": [0, -1], "further_charges_may_be_stable": true, "transition_levels": [{"charges": "0/-1", "above_valence_band_eV": 2.11, "below_conduction_band_eV": 7.47}]}, "ground_state": {"method": "r²SCAN", "program": "our DFT code", "energy_above_hull_meV_per_atom": 0, "magnetic_order": "none"}, "notes_on_the_results": {"notes": ["VASP then ran HSE06 on two of the defect's structures and on the perfect cell, with the atoms held. Those are the states that were stable in r²SCAN or might become so, with any other spin that lay lowest in PBEsol but that neither of the two could hold, and the hybrid hasn't tested any other charge. The valence-band top is the perfect cell's highest level, moved by r²SCAN's step from its k-point to the true top, and the gap of 9.6 eV is HSE06's by our DFT code. These values leave out spin–orbit coupling, which narrows the ground state's gap by 0.06 eV.", "As the Fermi level rises through the gap, the defect's charge goes from 0 to −1. (0/−1) lies 2.11 eV above the valence-band top and 7.47 eV below the conduction-band bottom. No positive state was found to be stable in the gap (but no starting structure put a second hole into the first one's distortion).", "Counting from the valence-band top, the study from r²SCAN's energies, in the same gap, has (0/−1) at 3.51 eV. That study's energy at a charge of 0 isn't plain r²SCAN's, whose self-interaction tends to spread a carrier. The trapped hole's energy is taken from its orbital, as calculated in the same structure without that carrier.", "At a charge of −1, it has 6 F at 2.04 Å, where Hf had 6 F at 2.01 Å. At a charge of 0, with one unpaired electron and 98% of the atoms' spin on two F, it has 6 F at 1.95 to 2.16 Å, where Hf had 6 F at 2.01 Å, and lies 0.3 Å off the site.", "With self-interaction taken out, the study in r²SCAN traps a hole 3.51 eV from the valence-band top, at a charge of 0. Methods can differ by half an eV or more on such a carrier, even on one structure.", "HSE06 often makes so wide a gap too narrow, by a few tenths of an eV or, in the widest, by over 2 eV, so levels may lie further from one edge or both than is given, and one just inside the true gap may be missed.", "The remaining notes are on the crystal's structure and ground state.", "Learned potentials relaxed some other structures of this formula and put them higher, and DFT didn't calculate them, so one may still be lower."]}, "run_times": {"this_property": ["Our DFT code, r²SCAN single point (9 atoms, 60 k-points): 3 s on 4 vCPUs (Intel Xeon Platinum 8488C).", "Our DFT code, HSE06 single point with band energies (9 atoms, 36 k-points, bands at 2 k-points): 36 s on 16 vCPUs (Intel Xeon).", "Our DFT code, r²SCAN single point with band energies (9 atoms, 150 k-points, bands at 4 k-points): 8 s on 4 vCPUs (Intel Xeon 6975P-C).", "Our DFT code, r²SCAN DFPT Γ-point phonons, permittivity and Born charges with their ground state (9 atoms, 60 k-points, further k-points of its own for the field's response): 32 s on 4 vCPUs (AMD EPYC).", "pydefect, finite-size charge corrections, 16 runs: 2 to 3 s each on 4 vCPUs, summing to 39 s.", "Its runs, timed or not, include those on the perfect crystal, and the semilocal search for the defect's structures."]}}